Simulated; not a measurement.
{"series": "ZrO2 with n Mg on cation sites and n anion vacancies, in a cell of 32 formula units, as a (111) film at +2% strain", "what_changes": "the number n", "about": "These values are gathered from the members' own records, and the series may have further members that aren't given here. A pair of members is compared in the methods that have both. The methods disagree on it if two put it in opposite orders, each by more than any stated margin, and it's otherwise too close to tell if one is within that margin. Signs are counted likewise. A percentage is null where the mean size is within the margin. Agreement between methods doesn't show that they're right.", "quantities": [{"quantity": "the monoclinic (P2₁/c) phase's energy over that of the polar phase in the film's named orientation, in meV per formula unit"}, {"quantity": "the tetragonal (P4₂/nmc) phase's energy over that of the polar phase in the film's named orientation, in meV per formula unit"}, {"quantity": "the best-oriented polar phase's energy over that of the polar phase in the film's named orientation, in meV per formula unit"}, {"quantity": "the polar phase's gap, in eV", "methods_and_checks": ["DFT, from structures that the learned potential PET-MAD proposed. Each semilocal functional has its own relaxations, and any other method is a single point on those of r²SCAN+rVV10. A film is a bulk cell, strained from its own composition's stress-free polar phase. The gap counts a defect's level. The nearest checks against measurements follow. The HSE06 gap, against a film of Hf0.5Zr0.5O2: 6% too high on 1 value (mark 10%). This met our marks."], "agreement": {"margin": 0.03, "all methods": {"on_each_pair's_order": {"agree": 1, "disagree": 0}}}}, {"quantity": "the barrier to uniform reversal by the tetragonal structure, in meV per formula unit"}, {"quantity": "the barrier to uniform reversal across the cation planes, in meV per formula unit"}, {"quantity": "the barrier on the lowest free path found, in meV per formula unit"}, {"quantity": "the polarisation that reverses by the tetragonal structure, in μC/cm²", "methods_and_checks": ["DFT, from structures that the learned potential PET-MAD proposed. Each semilocal functional has its own relaxations, and any other method is a single point on those of r²SCAN+rVV10. A film is a bulk cell, strained from its own composition's stress-free polar phase. The nearest checks against measurements follow, for r²SCAN+rVV10. The polarisation by the tetragonal route, against spontaneous ones inferred from Y-doped HfO2 films: 12% off on 3 values (mark 20%). This met our marks. That polarisation, against √3 times the remanent one of (111) HfO2 films with Ce, Y or Zr: 2.1 times as large on 5 values (mark 20%); the changes are 46% off; 2 of 2 go the right way. This missed our marks. A remanent value counts only the part of a film that is polar and switches."], "agreement": {"margin": 0.3, "all methods": {"on_each_pair's_order": {"agree": 1, "disagree": 0}}}}, {"quantity": "the polarisation that reverses across the cation planes, in μC/cm²", "methods_and_checks": ["DFT, from structures that the learned potential PET-MAD proposed. Each semilocal functional has its own relaxations, and any other method is a single point on those of r²SCAN+rVV10. A film is a bulk cell, strained from its own composition's stress-free polar phase. The nearest checks against measurements follow, for r²SCAN+rVV10. The polarisation by the tetragonal route, against spontaneous ones inferred from Y-doped HfO2 films: 12% off on 3 values (mark 20%). This met our marks. That polarisation, against √3 times the remanent one of (111) HfO2 films with Ce, Y or Zr: 2.1 times as large on 5 values (mark 20%); the changes are 46% off; 2 of 2 go the right way. This missed our marks. A remanent value counts only the part of a film that is polar and switches."], "agreement": {"margin": 0.3, "all methods": {"on_each_pair's_order": {"agree": 0, "disagree": 0, "too_close_to_tell": 1}}}}]}